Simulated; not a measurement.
{"formula": "Cr3O8", "space_group": "C2/m", "property": "magnetocrystalline anisotropy and orbital moments", "method": {"name": "r²SCAN with spin–orbit coupling, in the projected form, by second variation", "program": "dft", "known_error": "Our tests hardly cover such a crystal, and so don't give its error. r²SCAN has no unique form for spins that can tilt. On 60 random magnets with small cells, in the DFT code but with older PAW data and coarser k-meshes, the spin–orbit part in its multicollinear form, which we trust less, differed from the projected form's by a median of 21%, and had the other sign for 6. In the projected form, second variation came within 10% of self-consistent runs for 56 of the 58 of those that had both."}, "notes": ["These values belong to the calculated collinear order, which may well not be the real one, and another order would have others.", "In the calculated order, spins are opposed in half of the Cr1–Cr1 pairs at 5.11 Å and in all at 5.36 Å. An element's sites are numbered as they come in the structure. The real crystal's pattern can be another.", "The anisotropy is for 0 K, and includes the dipolar energy. We haven't tested the orbital moments against measurements.", "The remaining notes are on the crystal's structure and ground state.", "r²SCAN+U+rVV10 can choose the wrong magnetic order, or give one to a crystal that really has none."], "caution": "Some of these results are doubtful; see the notes after them.", "structure": {"cell": {"a": 8.709, "b": 5.363, "c": 5.848, "beta": 89.1}, "sites": [["Cr", "2a", 0, 0, 0], ["Cr", "4i", 0.3539, 0, 0.259], ["O", "4i", 0.2157, 0, 0.0717], ["O", "4i", 0.2902, 0, 0.5103], ["O", "8j", 0.035, 0.2451, 0.7798]], "relaxed_in": "r²SCAN+U+rVV10 (U = 1 eV on Cr)", "starting_structure": "a calculated one from the Materials Project"}, "values": {"anisotropy_constant_MJ_per_m3": 0.058, "anisotropy_energy_meV_per_magnetic_atom": 0.05, "easy_axis": "[0.05 1 −0.10]", "hard_axis": "[1 −0.05 0.62]", "direction_is_clear_of_the_known_error": false, "orbital_moments_μB": {"spins along [0.05 1 −0.10]": {"Cr1": -0.04}, "spins along [−0.29 0.16 1]": {"Cr1": -0.036}}}, "ground_state": {"method": "r²SCAN+U+rVV10", "program": "dft", "energy_above_hull_meV_per_atom": 99, "magnetic_order": "antiferromagnetic"}, "notes_on_the_results": {"notes": ["These values may be far off, even in sign, since it is an insulator whose Cr has 2 of one spin's d orbitals, and none of the other's, over 80% full.", "Spin–orbit coupling is added to the collinear state by second variation. In r²SCAN the spin moments within atomic spheres are Cr1 ±1.57, Cr2 ±0.03, O3 ±0.04 μB. This calculation leaves out the U, so its moments and gap differ from the ground state's. Without spin–orbit coupling, and on a rough k-mesh, the gap is about 0.7 eV.", "The easiest direction comes out as [0.05 1 −0.10]. Spins along [−0.29 0.16 1] cost 0.050 meV per magnetic atom more, and along [1 −0.05 0.62], the hardest, 0.301. The barrier between the first two is K = 0.058 MJ/m³. K is less than semilocal functionals usually miss by in an insulator, so which direction is easier isn't settled. The order has less symmetry than the crystal, and this is for the domain whose spins are reversed by the shortest step along [1 −1 0] and kept by that along [110].", "In meV per magnetic atom, the energy along [−0.29 0.16 1] less that along [0.05 1 −0.10] is made of +0.053 from spin–orbit coupling in second variation and −0.003 from the dipolar fields between the atoms (without a sample's shape). Half the change in each element's spin–orbit energy is Cr +0.046, O +0.007. That splits what two elements cause together equally between them, and would add up to the first part if second order were exact.", "Orbital moments are means over a site's atoms, projected on orthogonalised (Löwdin) atomic orbitals, in second variation, and positive where parallel to the atom's spin.", "The dipolar part is summed over the spin density of the run without spin–orbit coupling. It leaves out each atom's field on itself, taking an atom to be all the points that lie nearest to it.", "In its projected form, r²SCAN sees the spin density only along the direction that is being tested, so a tilt of the spins away from that direction has no exchange field.", "The finest k-mesh has 512 points, with a smearing of 0.05 eV. The directions are compared by their free energies at that smearing. The PAW data and the cutoff, of 594 eV, are the defaults of the DFT code.", "The remaining notes are on the crystal's structure and ground state.", "The crystal's relaxation moved far from the starting structure.", "Another structure of this formula, one from Alexandria in space group Pnnm, lies 7 meV per atom below the crystal.", "In its magnetic order, a distortion shifts atoms by up to 0.01 Å, which is averaged out in the structure that is given.", "In our tests on oxides of tetravalent or pentavalent Cr, so narrow a gap in r²SCAN with a U was typically a quarter of HSE06's. So it may be several times too narrow, though the only one that we could set against measurement was too wide."]}, "run_times": {"this_property": ["r²SCAN single point (22 atoms, 64 k-points, spin-polarised): 37 s on 8 vCPUs (Intel Xeon).", "NumPy and SciPy, dipolar sum over the spin density: 12 s on 8 vCPUs (Intel Xeon).", "r²SCAN single point with force-theorem magnetic anisotropy, continued from the converged state, 2 runs (22 atoms, 64 k-points, spin-polarised): 2.4 min and 9.1 min (512-point k-mesh for the non-self-consistent bands) on 8 vCPUs (Intel Xeon).", "Together these used 99 vCPU-minutes."]}}